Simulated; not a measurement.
{"formula": "Ti3Ni2Au", "space_group": "P-3m1", "property": "relaxed structure and formation energy", "method": {"name": "r²SCAN", "program": "our DFT code", "known_error": "On alloys and other crystals with few anions or none in our tests, it missed measured formation enthalpies by 0.05 eV per atom and volumes by 1.5% on average. Its competing phases and elements may have used any of our builds. Put on one zero, their energies agreed within 0.13 meV per atom in nine of ten, but about one magnetic run in fifty ended in another state."}, "notes": ["A learned potential took the relaxation's first steps, and DFT finished it. No distortion of lower symmetry was looked for, except any that an order of spins or orbitals brings, so the crystal may be unstable against one.", "The values with spin–orbit coupling rest on a further run, with no atom moved and the spins started along c. All the others leave it out. In our tests on six compounds, our DFT code and VASP differed by 0.01 eV per atom on average in the coupling's effect on the formation energy.", "The hull is built from a list of measured and predicted phases of these elements, in the same method. Most of those were relaxed by a learned potential and then loosely by DFT, which in a few left the potential's cell as it was.", "In our tests the cohesive energies of 22 transition metals missed by 0.4 eV per atom on average, and a compound carries its elements' errors in proportion.", "The states at the Fermi level are averaged over about 0.1 eV.", "A label such as Ti1 counts that element's sites, in the structure's order.", "The formation energy is relative to ω-Ti (lower in r²SCAN than its usual form), ferromagnetic fcc Ni and fcc Au.", "Our list of phases has no other structure of this formula, so none was compared.", "r²SCAN can give a metal moments that are too large, or that the real one lacks, and can choose the wrong order."], "values": {"formation_energy_eV_per_atom": -0.39, "energy_above_hull_meV_per_atom": 48, "cohesive_energy_eV_per_atom": 4.85, "band_gap_eV": 0.0, "states_at_fermi_level_per_eV_per_atom": 0.6, "unenhanced_sommerfeld_coefficient_mJ_per_K2_per_mol_of_atoms": 1.41, "density_g_per_cm3": 8.85, "volume_Å3_per_atom": 14.32, "magnetic_order": "antiferromagnetic", "kind_of_order_is_decided_in_this_method": true, "net_moment_μB_per_formula_unit": 0.0, "formation_energy_with_spin_orbit_eV_per_atom": -0.41, "band_gap_with_spin_orbit_eV": 0.0, "states_at_fermi_level_with_spin_orbit_per_eV_per_atom": 0.58, "dimensions_of_bonding": 3, "is_polar": false, "nearest_neighbours_Å": {"Ti–Ni": 2.48, "Ti–Au": 2.71}, "neighbours": {"Ti1": "2 Au at 2.71 Å, 6 Ti at 2.78 Å and 6 Ni at 2.84 Å", "Ti2": "5 Ni (3 at 2.48, 1 at 2.69 and 1 at 2.73 Å), 3 Ti at 2.78 Å and 3 Au at 2.85 Å", "Ni": "8 Ti at 2.48 to 2.84 Å and 3 Au at 2.79 Å", "Au": "8 Ti (2 at 2.71 and 6 at 2.85 Å) and 6 Ni at 2.79 Å"}, "shortest_distances_of_other_pairs_Å": {"Ni–Ni": 3.59}, "lowest_mixture_of_other_formulas": [{"formula": "Ti2Ni2Au", "space_group": "P4/mbm", "share_of_atoms": 0.556, "formation_energy_eV_per_atom": -0.473, "structure_is_from": "Alexandria"}, {"formula": "Ti3Au", "space_group": "Pm-3n", "share_of_atoms": 0.222, "formation_energy_eV_per_atom": -0.387, "structure_is_from": "the Materials Project"}, {"formula": "TiNi", "space_group": "Cmcm", "share_of_atoms": 0.222, "formation_energy_eV_per_atom": -0.4, "structure_is_from": "the Materials Project"}], "energy_above_that_mixture_meV_per_atom": 48}, "structure": {"cell": {"a": 4.281, "c": 5.414}, "sites": [["Ti", "1a", 0, 0, 0], ["Ti", "2d", "1/3", "2/3", 0.2365], ["Ni", "2d", "1/3", "2/3", 0.7399], ["Au", "1b", 0, 0, 0.5]], "relaxed_in": "r²SCAN", "before_relaxation": {"source": "a calculated one from the Alexandria database", "space_group": "P-3m1", "cell": {"a": 4.314, "c": 5.458}, "sites": [["Ti", "1a", 0, 0, 0], ["Ti", "2d", "1/3", "2/3", 0.236], ["Ni", "2d", "1/3", "2/3", 0.7458], ["Au", "1b", 0, 0, 0.5]]}}, "run_times": {"relaxation_and_ground_state": ["The learned potential PET-OMat, first guess at the structure, which DFT may not use (6 atoms): 8 s on 4 vCPUs (AMD EPYC).", "Our DFT code, r²SCAN single point, 8 runs: from 7 s (6 atoms, 135 k-points, spin-polarised) to 24 s (6 atoms, 1,152 k-points, spin-polarised) on 4 vCPUs (AMD EPYC), summing to 1.7 min.", "Our DFT code, r²SCAN single point, 5 runs (spin-polarised): from 8 s (12 atoms, 224 k-points, light settings) to 35 s (24 atoms, 112 k-points, light settings) on 16 vCPUs (AMD EPYC), summing to 1.7 min.", "Our DFT code, r²SCAN relaxation, 2 runs (spin-polarised): 9 s (6 atoms, 525 k-points, 6 steps) and 23 s (12 atoms, 576 k-points, 4 steps) on 16 vCPUs.", "Our DFT code, r²SCAN single point with band energies (12 atoms, 576 k-points, bands at 139 k-points, spin-polarised): 26 s on 16 vCPUs (AMD EPYC).", "Our DFT code, r²SCAN single point with density of states (12 atoms, 144 k-points, 1,152-point k-mesh for the density of states, spin-polarised): 14 s on 16 vCPUs (AMD EPYC).", "Our DFT code, r²SCAN+SOC single point with density of states (12 atoms, 144 k-points, 1,152-point k-mesh for the density of states): 38 s on 16 vCPUs (AMD EPYC).", "Together these used 64 vCPU-minutes."]}}